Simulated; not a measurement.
{"formula": "Ni3CuC", "space_group": "Pm-3m", "property": "electric field gradients and quadrupole couplings", "method": {"name": "r²SCAN", "program": "our DFT code", "known_error": "In our tests on 74 crystals, none a known magnet or with a U, 83 quadrupole couplings lay typically 10% from the measured ones, but small ones can be far off, and in four salts with nearly degenerate d orbitals Fe's Mössbauer splittings were mostly 1.6 to 3 times too large."}, "notes": ["The gradients are for atoms at rest. Vzz is the tensor's principal value of largest size. A coupling is the size of eQVzz/h, for the isotope's tabulated quadrupole moment Q (Stone, IAEA, INDC(NDS)-0833, 2021).", "The gradient at Ni is less sure than the known error says. In our repeats of gradients over 0.3 × 10²¹ V/m² that passed our other checks, our DFT code's and VASP's sizes differed by over a quarter at 17 of 48 sites of Ni and 12 of 44 of Ir, against 4% of all others.", "The gradients are those of the magnetic state, whose order, uneven filling of the orbitals or slight distortion can give a site a gradient or an asymmetry that the structure's symmetry forbids. Where it makes a site's atoms differ, the largest is given. An NQR line leaves out the hyperfine field of that order, which would split it."], "caution": "The crystal's structure or ground state is in some doubt; see the notes after the results.", "values": {"sites": {"Ni": {"Vzz_1e21_V_per_m2": 3.68, "asymmetry": 0.0, "Vzz_axis": "along ⟨100⟩ (towards a neighbouring C)", "isotope": "61Ni", "quadrupole_coupling_size_MHz": 14.4, "highest_NQR_line_MHz": 7.21}, "Cu": {"Vzz_1e21_V_per_m2": 0.0}, "C": {"Vzz_1e21_V_per_m2": 0.0}}}, "structure": {"cell": {"a": 3.71}, "sites": [["Ni", "3c", 0, 0.5, 0.5], ["Cu", "1a", 0, 0, 0], ["C", "1b", 0.5, 0.5, 0.5]], "relaxed_in": "r²SCAN", "starting_structure": "a calculated one from the Alexandria database"}, "ground_state": {"method": "r²SCAN", "program": "our DFT code", "energy_above_hull_meV_per_atom": 120, "magnetic_order": "ferromagnetic"}, "notes_on_the_results": {"notes": ["Among the atoms of Ni, Vzz lies along 3 different directions.", "By Löwdin's projections, Ni's d orbitals hold 8.80 electrons, and dxy + dx²−y² − (dxz + dyz)/2 − dz² is +0.46, with z along the axis of Vzz. These counts move charge from anions to cations, so they compare only between sites with like neighbours, and to about 0.03 electron. A positive imbalance makes Vzz more positive, but uneven p orbitals, which aren't counted, often outweigh it.", "The remaining notes are on the crystal's structure and ground state.", "DFT often gives a metal weak moments that the real one lacks, so this one's may not be real."]}, "run_times": {"this_property": ["Our DFT code, r²SCAN single point with electric field gradients, 2 runs (5 atoms, spin-polarised): 41 s (3,456 k-points) and 76 s (8,788 k-points) on 4 vCPUs (Intel Xeon).", "Our DFT code, r²SCAN single point (5 atoms, 13×13×13 k-mesh, spin-polarised): 30 s on 4 vCPUs (Intel Xeon).", "Together these used 9.8 vCPU-minutes."]}}